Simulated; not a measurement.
{"fragment": "CH3I", "formula": "CH3I", "face": "TiN(100)", "about": "Part of a network of reactions for the thermal atomic layer deposition of TiN on itself. The slab was cut from the crystal at rev-vdW-DF2's lattice (a = 4.230 Å), and is 6.4 Å thick, with its lowest 50% of atoms held and N and Ti outermost. In rev-vdW-DF2 it had the lowest surface energy of 6 endings with the film's own formula, of 6 low-index faces that aren't polar, each in its smallest cell. In rev-vdW-DF2's tests of this slab with Cl, CO and an adatom, a finer k-mesh than the energies' moved an energy of adsorption by up to 0.03 eV (1.4%), a wider cell (where the site was the same) by 0.010 eV (0.5%), and more held layers by 0.12 eV (6.2%), where the percentages are of those energies' mean size. Its low work function can bring the program's warning of density in the vacuum, but 7.5 Å more vacuum moved the energies of NH₃, NH₂ and Br by under 0.001 eV (0.1% of their binding). Vibrations are taken on a rigid slab, so by the reduced mass the stretch of a bond to one of its N, other than H's, can be a quarter or more too low.", "method": "Plane-wave PAW DFT. rev-vdW-DF2 made the structures and vibrations, from starts that learned potentials proposed, and r²SCAN+rVV10, optB88-vdW and RPBE are single points on those structures. optB88-vdW is close kin to rev-vdW-DF2, so their agreement shows little, and RPBE has no dispersion, so it binds large fragments too weakly. A star marks what is adsorbed. Each fragment is alone in its cell on a clean face, where a film that grows is crowded and rough. Energies are electronic, with no zero-point energy unless they say so. The slab is Ti48N48, with its lowest 48 atoms held, in a cell of 1.07 nm² by 25 Å, with a dipole correction. Its k-mesh is 2×2 shifted for structures and 3×3 for energies, which are extrapolated from a Gaussian smearing of 0.2 eV. Each energy had a search for lower electronic states. rev-vdW-DF2's also tested for a magnet, and the other methods have spin only where it found one. Free molecules and solids were relaxed in rev-vdW-DF2 too, in cells and meshes of their own, and each method has one cutoff for them and the slab. Atoms count as bonded within 1.22 times the sum of their covalent radii plus 0.1 Å, and hollows of different stacking aren't told apart. Wavenumbers are with the slab held still, so by the reduced mass the stretch of a bond to one of its atoms is too low, by up to about half where that atom is much the lighter.", "search": "The learned potential PET-MAD relaxed 40 starts, which were made by docking it at random sites. It then tried 16 changes to the lowest. Another learned potential relaxed 96 more starts. DFT relaxed 5 of the proposed structures.", "known_errors": ["Against 9 binding energies of H, O and small molecules on Ru, Rh and Ir, derived from measurements, the mean absolute error was 0.33 eV (29% of the mean size) in rev-vdW-DF2, 0.49 (43%) in r²SCAN+rVV10, 0.33 (29%) in optB88-vdW and 0.29 (25%) in RPBE. In rev-vdW-DF2, all of them were too strong. RPBE's error is mostly that of NH₃ and two alkanes, which it binds too weakly or not at all. In rev-vdW-DF2, 7 differences between them of over 0.2 eV (0.61 on average) were 25% off, and 100% had the right sign. So rev-vdW-DF2 missed our pass mark (0.2 eV and 25%, with differences under 50% off and 85% right in sign). Trends between faces are barely tested. No measured case had a halogen, a precursor or a large ligand, or was on Mo or a compound.", "A random 75 early fragments were searched again, about three times as hard and from another seed. In rev-vdW-DF2 that found a state over 0.1 eV lower (3% of a mean formation energy) in 6 of them, by at most 0.8 eV. The larger ones among them had had about 50 to 65 starts on PET-MAD, where later ones have 112."], "adsorption_energy_eV": {"reaction": "CH3I(g) → CH3I*", "rev-vdW-DF2": -0.53, "r²SCAN+rVV10": -0.63, "optB88-vdW": -0.61, "RPBE": 0.11, "range": "0.74 eV, 157% of their mean size (0.10 eV without RPBE)", "signs": "differ, but only by RPBE's"}, "formation_energy_eV": {"reaction": "CH4(g) + HI(g) → CH3I* + H2(g)", "rev-vdW-DF2": 0.13, "r²SCAN+rVV10": 0.11, "optB88-vdW": 0.02, "RPBE": 0.85, "range": "0.83 eV, 299% of their mean size (0.11 eV without RPBE)", "signs": "too near zero to tell"}, "desorption": {"about": "Whole, by detailed balance with an ideal gas, assuming that every collision sticks with no barrier, on 15 sites a nm². It may react sooner. The adsorbate's atoms vibrate harmonically on a rigid slab, with imaginary modes and those under 50 cm⁻¹ raised to that, which understates the entropy of what is loosely bound.", "°C": [200, 300, 400], "rev-vdW-DF2_zero_point_change_on_adsorbing_eV": 0.01, "free_energy_of_adsorption_at_10_Pa_eV": {"rev-vdW-DF2": [0.58, 0.8, 1.01], "r²SCAN+rVV10": [0.49, 0.7, 0.92], "optB88-vdW": [0.5, 0.72, 0.93]}, "log10_rate_constant_per_s": {"rev-vdW-DF2": [10.0, 10.8, 11.3], "r²SCAN+rVV10": [9.0, 10.0, 10.6], "optB88-vdW": [9.1, 10.1, 10.7], "range": [1.0, 0.8, 0.7]}, "unbound_at_this_structure_or_too_weakly_bound_for_a_rate_in": ["RPBE"]}, "in_rev-vdW-DF2": {"bonded": "I to 1 Ti", "bonds_to_the_slab_Å": {"I5–Ti(s)": [3.05]}, "own_bonds_Å": {"C1–H2": 1.09, "C1–H3": 1.09, "C1–H4": 1.09, "C1–I5": 2.17}, "bader_charge_e": -0.03, "bader_charges_e": {"C1": -0.17, "H2": 0.05, "H3": 0.05, "H4": 0.05, "I5": -0.01}, "work_function_eV": {"clean": 3.17, "with_it": 2.96}, "d_band_centre_of_the_bonded_atoms_when_clean_eV": 0.79, "largest_move_of_a_slab_atom_Å": 0.05, "wavenumbers_cm-1": "24 37 53 59 100 127 461 844 853 1200 1402 1418 2964 3075 3095", "structure_Å": "C1 0.00 0.00 3.18; H2 -0.13 -0.19 4.24; H3 0.56 -0.81 2.69; H4 -0.95 0.21 2.68; I5 1.21 1.79 2.95; Ti(s) 1.22 1.81 -0.10"}, "run_times": ["a search for a fragment's poses with the learned potential PET-MAD (101 atoms): 137 s on 16 vCPUs (Intel Xeon).", "relaxations with a learned potential, and not DFT (101 atoms): 16 s on one shared H100.", "rev-vdW-DF2 relaxation of a slab, 6 runs (96 to 101 atoms): 72 to 1,095 s each on 16 vCPUs (AMD EPYC, Intel Xeon).", "rev-vdW-DF2 single point on a slab, with a search for lower electronic states, 3 runs (96 to 101 atoms): 53 to 1,111 s each on 16 vCPUs (AMD EPYC, Intel Xeon).", "r²SCAN+rVV10 single point on a slab, with a search for lower electronic states, 2 runs (96 to 101 atoms): 141 to 236 s each on 16 vCPUs (AMD EPYC, Intel Xeon).", "optB88-vdW single point on a slab, with a search for lower electronic states, 2 runs (96 to 101 atoms): 53 to 93 s each on 16 vCPUs (AMD EPYC).", "RPBE single point on a slab, with a search for lower electronic states, 2 runs (96 to 101 atoms): 51 to 125 s each on 16 vCPUs (AMD EPYC, Intel Xeon).", "rev-vdW-DF2 force constants of an adsorbate by finite differences in the DFT code (101 atoms): 554 s on 16 vCPUs (AMD EPYC)."]}